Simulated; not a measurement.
{"subject": "A step of wet etching: the Si–N bond of SiH(NH₂)₂–NHSiH₃, attacked in water by F⁻, with 3 further water molecules", "context": "The cluster is a free molecule that stands for one site of hydrogen-rich nitride or polysilazane, with no lattice to hold it. The etchant is met in ammonium fluoride and buffered HF. Clusters and etchants are crossed systematically, so this needn't be a workable etch, and one step's rate isn't a film's etch rate.", "cluster_smiles": "N[SiH:1](N)[NH:2][SiH3]", "etchant_smiles": "[F-:3]", "numbered_atoms": "1 is the centre, 2 leaves it, and 3 or an atom like it attacks. Protons on N, O, S and halogens are free to move, so the names are of the starting forms.", "total_charge": -1, "method": {"search": "A learned potential (OrbMol-v2), with a correction for the solvent that we fitted to DFT, searched at random for the complexes, intermediates and saddles, with protons passing directly or by way of the other molecules. It kept only paths on which the named etchant breaks the named bond, though a water may bind the centre too, and which leave the cluster's other bonds whole. So an attack by another of the molecules, on another bond or on a capping group may be faster. Most of that search ran on a quicker network that we taught to copy the potential, which then refined the lowest. All structures are closed shells, so no path by way of radicals, or of the solid's own electrons and holes, was searched.", "structures_and_vibrations": "B3LYP-D4 in PySCF, in a C-PCM continuum of water with SMD's radii (but at least 2 Å for metals), then converged the lowest candidates, followed each saddle downhill to both its ends by relaxations in short steps, and gave the vibrations, by differences of its forces. Its basis is def2-SVP on H to F, and def2-TZVP on heavier atoms without the main groups' f functions, with diffuse functions on N, chalcogens and halogens. Every structure, vibration and energy here is from DFT or beyond. ", "energies": "Final energies are single points by PySCF, in the def2-TZVPD basis with density fitting, in SMD's continuum of water at 25 °C, with SMD18's radii for Br and I and at least 2 Å for each metal. Elements past Kr have def2's scalar-relativistic core potentials, and there is no other relativity, no spin–orbit coupling and no counterpoise correction. The second continuum is C-PCM, with 1.2 times the van der Waals radii (1.32 Å for H, and at least 2.4 Å for metals) and no surface tensions. The values in a vacuum are on the same structures. There most ions with two or more negative charges don't bind their last electrons, which only the basis holds in. CCSD(T) is a composite estimate of its basis limit in a vacuum, with ωB97M-V's solvation energy added: Hartree–Fock in quadruple zeta, MP2's correlation extrapolated from triple and quadruple zeta (both by PySCF), and Psi4's DLPNO-CCSD(T) less its local MP2 in triple zeta, with its normal cut-offs, but for a tight one on pairs and looser ones on triples. The bases are jun-cc-pV(n+d)Z for H, B to F and Al to Cl, cc-pwCVnZ for the d block, and aug-cc-pwCVnZ less its highest diffuse shell for the heavier p block, with core potentials from Cu on. The d block's outer cores and the heavier p block's d shells are correlated, and other cores are frozen. On 14 small reactions of ours, the local approximation was 0.014 eV (0.6% of their mean size) from canonical CCSD(T) on average, and at most 0.04 eV (3%), and bound every complex a little too weakly.", "charges_and_bond_orders": "Charges, Wiberg's bond orders (both in intrinsic atomic orbitals) and frontier levels are ωB97M-V's in SMD. Atoms are numbered by their lines in that point's own structure, and angles are in degrees.", "free_energies": "A free energy adds to each method's energy the zero-point and thermal terms of a rigid rotor and harmonic oscillator, with Grimme's free-rotor entropy for soft modes, at 1 mol/L. Each state is the lowest arrangement that was found for it, with no symmetry number or entropy of conformers, so values are for one bond. Changes of conformer and of hydrogen bonds, the moves of protons away from an intermediate's centre or within the reactants' and products' complexes, and a metal's uptake of water are all taken to be fast.", "barriers_and_rates": "The barrier is the largest rise in free energy along the path, from the separate reactants, their complex, or any intermediate that is reached before that rise's top. B3LYP-D4, with estimated thermal terms, judges which minima off the path are so reached. But where such a minimum seemed deep enough to raise the barrier, and its way in lay within about 30 kJ/mol of that top, ωB97M-V at 25 °C settles it for all methods. Every method's barrier is along the path that is lowest by ωB97M-V, which needn't be its own lowest. Rates are Eyring's, with no tunnelling or recrossing. The continuum is that of pure water at 25 °C at every temperature, which is a rough stand-in for a hot or concentrated bath, and its own entropy is counted in the energy. Bringing molecules together costs a gas's entropy here, so a barrier from the separate reactants probably grows too fast with temperature, by roughly 15 kJ/mol in 100 K, and these rates give no reliable activation energy."}, "known_errors": "These calculations missed their check against measurements, in every method. On 31 measured rates of molecules in water, ωB97M-V's barriers are 13 kJ/mol (17%) off on average, which is over a hundredfold in rate. It orders 49 of 53 clearly different pairs of molecules' rates rightly, but its differences are about as far off as the measured ones are large. Against 19 etch rates of Si, Ge and their compounds, each taken as one site's barrier, it's 27 kJ/mol (30%) off, and orders only 16 of 21 clear pairs rightly, so it doesn't predict selectivities. Its 22 activation energies are 30 kJ/mol (51%) too low on average. No molecule tested an oxidation, fluoride's attack on Si, or any bond of Si or Ge but Si–O, and nothing tested HfO₂, ZrO₂, a low-k film or any III–V compound but AlN. For Si–N bonds, ωB97M-V's barriers are 38 kJ/mol (40%) too low on average against six etch rates of silicon nitride, and they wrongly make it faster than silica in dilute HF. In our own tests, three new searches in place of the one, with an earlier and less thorough way of following them up, moved 102 barriers by 4 kJ/mol (6%) on average, 13 of them by over 10, and by at most 26. Converging and vibrating the structures again in a triple-zeta basis on every atom moved 21 smaller cases' barriers by 1.2 kJ/mol (1.4%) on average, and by at most 4. The forces leave out the grid's response. Adding it, on a finer grid, moved 34 structures' free energies by 0.3 kJ/mol on average (0.4% of a typical barrier), and by at most 3.", "separate_reactants": {"about": "The zero of every level is the cluster alone at 1 mol/L, and the etchant together with its waters at 1 mol/L, each in the continuum.", "cluster": {"centre": "Si2", "centre's_charge": 1.52, "centre's_neighbours": [{"atoms": "Si2–N4", "group": "NH(Si), which leaves", "length_ang": 1.731, "bond_order": 0.76, "charge": -1.2, "hydrogen_bonds_accepted": 0}, {"atoms": "Si2–N1", "group": "NH₂", "length_ang": 1.716, "bond_order": 0.82, "charge": -1.05, "hydrogen_bonds_accepted": 0, "angle_from_the_leaving_atom": 104}, {"atoms": "Si2–N3", "group": "NH₂", "length_ang": 1.718, "bond_order": 0.83, "charge": -1.05, "hydrogen_bonds_accepted": 0, "angle_from_the_leaving_atom": 120}, {"atoms": "Si2–H8", "group": "H", "length_ang": 1.487, "bond_order": 0.84, "charge": -0.22, "angle_from_the_leaving_atom": 106}], "highest_filled_eV": -9.382, "lowest_empty_eV": 0.957}, "etchant_with_its_waters": {"molecules": "F⁻ + 3 H₂O", "highest_filled_eV": -11.043, "imaginary_modes_counted_as_real_per_cm": ["44i"]}}, "mechanism": "associative: the centre takes a new group, and the bond breaks afterwards", "lowest_path_found": [{"point": "the reactants' complex", "molecules": "Si₂H₉N₃ + F⁻ + 3 H₂O", "free_energy_at_25_C_kJ_per_mol": {"ωB97M-V": 26.9, "PBE0-D3(BJ)": 21.5, "r²SCAN-D4": 19.3, "LC-ωPBE-D3(BJ)": 29.0, "CCSD(T)": 28.2, "ωB97M-V in C-PCM": 33.0}, "energy_without_thermal_terms_by_ωB97M-V_kJ_per_mol": -44.5, "centre": "Si2", "centre's_charge": 1.52, "centre's_neighbours": [{"atoms": "Si2–N4", "group": "NH(Si), which leaves", "length_ang": 1.713, "bond_order": 0.83, "charge": -1.19, "hydrogen_bonds_accepted": 0}, {"atoms": "Si2–N1", "group": "NH₂", "length_ang": 1.736, "bond_order": 0.78, "charge": -1.02, "hydrogen_bonds_accepted": 1, "angle_from_the_leaving_atom": 111}, {"atoms": "Si2–N3", "group": "NH₂", "length_ang": 1.736, "bond_order": 0.78, "charge": -1.02, "hydrogen_bonds_accepted": 1, "angle_from_the_leaving_atom": 111}, {"atoms": "Si2–H12", "group": "H", "length_ang": 1.487, "bond_order": 0.84, "charge": -0.22, "angle_from_the_leaving_atom": 105}]}, {"point": "saddle 1", "what": "Between the two ends of its descents, Si2–F6 forms.", "unstable_mode_per_cm": "124i", "that_mode_mostly_changes": ["Si2–F6"], "free_energy_at_25_C_kJ_per_mol": {"ωB97M-V": 50.5, "PBE0-D3(BJ)": 53.9, "r²SCAN-D4": 46.1, "LC-ωPBE-D3(BJ)": 56.5, "CCSD(T)": 56.5, "ωB97M-V in C-PCM": 53.0}, "energy_without_thermal_terms_by_ωB97M-V_kJ_per_mol": -16.9, "centre": "Si2", "centre's_charge": 1.49, "centre's_neighbours": [{"atoms": "Si2–N4", "group": "NH(Si), which leaves", "length_ang": 1.735, "bond_order": 0.76, "charge": -1.19, "hydrogen_bonds_accepted": 0}, {"atoms": "Si2–N1", "group": "NH₂", "length_ang": 1.728, "bond_order": 0.83, "charge": -1.04, "hydrogen_bonds_accepted": 0, "angle_from_the_leaving_atom": 120}, {"atoms": "Si2–N3", "group": "NH₂", "length_ang": 1.754, "bond_order": 0.75, "charge": -1.0, "hydrogen_bonds_accepted": 1, "angle_from_the_leaving_atom": 114}, {"atoms": "Si2–F6", "group": "F", "length_ang": 2.401, "bond_order": 0.13, "charge": -0.69, "hydrogen_bonds_accepted": 2, "angle_from_the_leaving_atom": 80}, {"atoms": "Si2–H12", "group": "H", "length_ang": 1.503, "bond_order": 0.83, "charge": -0.24, "angle_from_the_leaving_atom": 100}], "other_imaginary_modes_counted_as_real_per_cm": ["25i"]}, {"point": "intermediate 1", "what": "an adduct", "molecules": "Si₂H₉N₃F⁻ + 3 H₂O", "free_energy_at_25_C_kJ_per_mol": {"ωB97M-V": 35.2, "PBE0-D3(BJ)": 33.5, "r²SCAN-D4": 26.2, "LC-ωPBE-D3(BJ)": 42.8, "CCSD(T)": 36.0, "ωB97M-V in C-PCM": 31.7}, "energy_without_thermal_terms_by_ωB97M-V_kJ_per_mol": -47.3, "centre": "Si2", "centre's_charge": 1.54, "centre's_neighbours": [{"atoms": "Si2–N4", "group": "NH(Si), which leaves", "length_ang": 1.758, "bond_order": 0.73, "charge": -1.19, "hydrogen_bonds_accepted": 0}, {"atoms": "Si2–N1", "group": "NH₂", "length_ang": 1.779, "bond_order": 0.71, "charge": -0.99, "hydrogen_bonds_accepted": 1, "angle_from_the_leaving_atom": 120}, {"atoms": "Si2–N3", "group": "NH₂", "length_ang": 1.774, "bond_order": 0.72, "charge": -1.0, "hydrogen_bonds_accepted": 1, "angle_from_the_leaving_atom": 121}, {"atoms": "Si2–F6", "group": "F", "length_ang": 1.805, "bond_order": 0.38, "charge": -0.66, "hydrogen_bonds_accepted": 1, "angle_from_the_leaving_atom": 89}, {"atoms": "Si2–H12", "group": "H", "length_ang": 1.554, "bond_order": 0.72, "charge": -0.33, "angle_from_the_leaving_atom": 92}]}, {"point": "saddle 2", "what": "Between the two ends of its descents, H15 moves from O7 to N4.", "unstable_mode_per_cm": "1045i", "that_mode_mostly_changes": ["O7–H15", "N4–H15"], "free_energy_at_25_C_kJ_per_mol": {"ωB97M-V": 66.4, "PBE0-D3(BJ)": 59.5, "r²SCAN-D4": 50.5, "LC-ωPBE-D3(BJ)": 67.0, "CCSD(T)": 69.4, "ωB97M-V in C-PCM": 66.6}, "energy_without_thermal_terms_by_ωB97M-V_kJ_per_mol": -1.5, "centre": "Si2", "centre's_charge": 1.54, "centre's_neighbours": [{"atoms": "Si2–N4", "group": "NH₂(Si), which leaves", "length_ang": 1.967, "bond_order": 0.47, "charge": -1.05, "hydrogen_bonds_accepted": 0}, {"atoms": "Si2–N1", "group": "NH₂", "length_ang": 1.759, "bond_order": 0.73, "charge": -1.02, "hydrogen_bonds_accepted": 1, "angle_from_the_leaving_atom": 91}, {"atoms": "Si2–N3", "group": "NH₂", "length_ang": 1.736, "bond_order": 0.79, "charge": -1.04, "hydrogen_bonds_accepted": 0, "angle_from_the_leaving_atom": 89}, {"atoms": "Si2–F6", "group": "F", "length_ang": 1.757, "bond_order": 0.44, "charge": -0.69, "hydrogen_bonds_accepted": 0, "angle_from_the_leaving_atom": 179}, {"atoms": "Si2–H12", "group": "H", "length_ang": 1.493, "bond_order": 0.8, "charge": -0.27, "angle_from_the_leaving_atom": 90}], "other_changing_bonds": [{"atoms": "N4–H15", "length_ang": 1.268, "bond_order": 0.47}, {"atoms": "O7–H15", "length_ang": 1.26, "bond_order": 0.39}]}, {"point": "intermediate 2", "what": "an adduct", "molecules": "Si₂H₁₀N₃F + OH⁻ + 2 H₂O", "free_energy_at_25_C_kJ_per_mol": {"ωB97M-V": 64.7, "PBE0-D3(BJ)": 62.7, "r²SCAN-D4": 56.1, "LC-ωPBE-D3(BJ)": 67.6, "CCSD(T)": 67.7, "ωB97M-V in C-PCM": 68.9}, "energy_without_thermal_terms_by_ωB97M-V_kJ_per_mol": -12.7, "centre": "Si2", "centre's_charge": 1.56, "centre's_neighbours": [{"atoms": "Si2–N4", "group": "NH₂(Si), which leaves", "length_ang": 2.058, "bond_order": 0.39, "charge": -0.97, "hydrogen_bonds_accepted": 0}, {"atoms": "Si2–N1", "group": "NH₂", "length_ang": 1.732, "bond_order": 0.8, "charge": -1.04, "hydrogen_bonds_accepted": 0, "angle_from_the_leaving_atom": 89}, {"atoms": "Si2–N3", "group": "NH₂", "length_ang": 1.749, "bond_order": 0.75, "charge": -1.02, "hydrogen_bonds_accepted": 1, "angle_from_the_leaving_atom": 89}, {"atoms": "Si2–F6", "group": "F", "length_ang": 1.726, "bond_order": 0.47, "charge": -0.67, "hydrogen_bonds_accepted": 0, "angle_from_the_leaving_atom": 176}, {"atoms": "Si2–H12", "group": "H", "length_ang": 1.485, "bond_order": 0.81, "charge": -0.26, "angle_from_the_leaving_atom": 85}]}, {"point": "saddle 3", "what": "Between the two ends of its descents, Si2–N4 breaks.", "unstable_mode_per_cm": "121i", "that_mode_mostly_changes": ["Si2–N4"], "free_energy_at_25_C_kJ_per_mol": {"ωB97M-V": 69.1, "PBE0-D3(BJ)": 71.8, "r²SCAN-D4": 61.3, "LC-ωPBE-D3(BJ)": 78.0, "CCSD(T)": 74.5, "ωB97M-V in C-PCM": 71.0}, "energy_without_thermal_terms_by_ωB97M-V_kJ_per_mol": 7.4, "centre": "Si2", "centre's_charge": 1.62, "centre's_neighbours": [{"atoms": "Si2–N4", "group": "NH₂(Si), which leaves", "length_ang": 2.938, "bond_order": 0.07, "charge": -1.02, "hydrogen_bonds_accepted": 0}, {"atoms": "Si2–N1", "group": "NH₂", "length_ang": 1.726, "bond_order": 0.78, "charge": -1.03, "hydrogen_bonds_accepted": 1, "angle_from_the_leaving_atom": 83}, {"atoms": "Si2–N3", "group": "NH₂", "length_ang": 1.694, "bond_order": 0.86, "charge": -1.07, "hydrogen_bonds_accepted": 0, "angle_from_the_leaving_atom": 78}, {"atoms": "Si2–F6", "group": "F", "length_ang": 1.651, "bond_order": 0.58, "charge": -0.61, "hydrogen_bonds_accepted": 0, "angle_from_the_leaving_atom": 170}, {"atoms": "Si2–H12", "group": "H", "length_ang": 1.472, "bond_order": 0.84, "charge": -0.23, "angle_from_the_leaving_atom": 70}]}, {"point": "the products' complex", "molecules": "SiH₆N₂OF⁻ + SiH₅N + 2 H₂O", "free_energy_at_25_C_kJ_per_mol": {"ωB97M-V": 3.1, "PBE0-D3(BJ)": 3.8, "r²SCAN-D4": -8.4, "LC-ωPBE-D3(BJ)": 10.7, "CCSD(T)": 6.2, "ωB97M-V in C-PCM": 9.2}, "energy_without_thermal_terms_by_ωB97M-V_kJ_per_mol": -71.6, "centre": "Si2", "centre's_charge": 1.58, "centre's_neighbours": [{"atoms": "Si2–N4", "group": "NH₂(Si), which leaves", "length_ang": 3.991, "bond_order": 0, "charge": -1.03, "hydrogen_bonds_accepted": 1}, {"atoms": "Si2–N1", "group": "NH₃", "length_ang": 2.17, "bond_order": 0.31, "charge": -0.78, "hydrogen_bonds_accepted": 0}, {"atoms": "Si2–N3", "group": "NH₂", "length_ang": 1.749, "bond_order": 0.74, "charge": -1.04, "hydrogen_bonds_accepted": 1}, {"atoms": "Si2–F6", "group": "F", "length_ang": 1.733, "bond_order": 0.47, "charge": -0.67, "hydrogen_bonds_accepted": 0}, {"atoms": "Si2–O9", "group": "O", "length_ang": 1.611, "bond_order": 0.91, "charge": -1.1, "hydrogen_bonds_accepted": 2}, {"atoms": "Si2–H12", "group": "H", "length_ang": 1.492, "bond_order": 0.79, "charge": -0.28}], "imaginary_modes_counted_as_real_per_cm": ["12i"]}], "barrier": {"at_25_C_kJ_per_mol": {"ωB97M-V": 69.1, "PBE0-D3(BJ)": 71.8, "r²SCAN-D4": 61.3, "LC-ωPBE-D3(BJ)": 78.0, "CCSD(T)": 74.5, "ωB97M-V in C-PCM": 71.0}, "range_over_the_methods_kJ_per_mol": 16.7, "that_range_as_percent_of_ωB97M-V's_barrier": 24, "by_ωB97M-V_it_runs": "from the separate reactants to saddle 3", "its_parts_by_ωB97M-V_kJ_per_mol": {"energy_in_a_vacuum": -25.9, "the_continuum": 33.3, "zero_point_energy": 5.8, "thermal_enthalpy": -2.2, "minus_T_times_entropy": 58.1}, "the_same_rise_by_the_structures'_B3LYP-D4_kJ_per_mol": 80.6}, "rates": [{"celsius": 25, "barrier_by_ωB97M-V_kJ_per_mol": 69.1, "log10_of_the_rate_per_second_with_1_mol_per_L_of_etchant": {"ωB97M-V": 0.7, "PBE0-D3(BJ)": 0.2, "r²SCAN-D4": 2.1, "LC-ωPBE-D3(BJ)": -0.9, "CCSD(T)": -0.3, "ωB97M-V in C-PCM": 0.4}, "log10_of_the_dilute_rate_constant_from_the_separate_reactants_by_ωB97M-V_L_per_mol_s": 0.7}, {"celsius": 80, "barrier_by_ωB97M-V_kJ_per_mol": 79.8, "log10_of_the_rate_per_second_with_1_mol_per_L_of_etchant": {"ωB97M-V": 1.1, "PBE0-D3(BJ)": 0.7, "r²SCAN-D4": 2.2, "LC-ωPBE-D3(BJ)": -0.3, "CCSD(T)": 0.3, "ωB97M-V in C-PCM": 0.8}}], "ways_into_side_wells": [{"from": "the reactants' complex", "to": "an adduct", "point": "saddle 4", "what": "Between the two ends of its descents, Si2–O9 forms.", "unstable_mode_per_cm": "116i", "that_mode_mostly_changes": ["Si2–O9"], "free_energy_at_25_C_kJ_per_mol": {"ωB97M-V": 87.6, "PBE0-D3(BJ)": 87.5, "r²SCAN-D4": 82.7, "LC-ωPBE-D3(BJ)": 91.3, "CCSD(T)": 96.3, "ωB97M-V in C-PCM": 80.7}, "energy_without_thermal_terms_by_ωB97M-V_kJ_per_mol": 11.4, "centre": "Si2", "centre's_charge": 1.47, "centre's_neighbours": [{"atoms": "Si2–N4", "group": "NH(Si), which leaves", "length_ang": 1.74, "bond_order": 0.75, "charge": -1.18, "hydrogen_bonds_accepted": 0}, {"atoms": "Si2–N1", "group": "NH₂", "length_ang": 1.764, "bond_order": 0.73, "charge": -1.0, "hydrogen_bonds_accepted": 1, "angle_from_the_leaving_atom": 116}, {"atoms": "Si2–N3", "group": "NH₂", "length_ang": 1.729, "bond_order": 0.83, "charge": -1.04, "hydrogen_bonds_accepted": 0, "angle_from_the_leaving_atom": 118}, {"atoms": "Si2–O9", "group": "OH₂", "length_ang": 2.308, "bond_order": 0.19, "charge": -0.8, "hydrogen_bonds_accepted": 0, "angle_from_the_leaving_atom": 83}, {"atoms": "Si2–H12", "group": "H", "length_ang": 1.514, "bond_order": 0.8, "charge": -0.26, "angle_from_the_leaving_atom": 97}]}, {"from": "an adduct", "to": "an adduct", "point": "saddle 5", "what": "Between the two ends of its descents, H19 moves from O9 to F6 and H21 moves from O8 to N1.", "unstable_mode_per_cm": "805i", "that_mode_mostly_changes": ["O8–H21", "N1–H21"], "free_energy_at_25_C_kJ_per_mol": {"ωB97M-V": 90.7, "PBE0-D3(BJ)": 78.2, "r²SCAN-D4": 69.2, "LC-ωPBE-D3(BJ)": 86.1, "CCSD(T)": 98.9, "ωB97M-V in C-PCM": 85.1}, "energy_without_thermal_terms_by_ωB97M-V_kJ_per_mol": 29.3, "centre": "Si2", "centre's_charge": 1.5, "centre's_neighbours": [{"atoms": "Si2–N4", "group": "NH(Si), which leaves", "length_ang": 1.752, "bond_order": 0.74, "charge": -1.18, "hydrogen_bonds_accepted": 0}, {"atoms": "Si2–N1", "group": "NH₃", "length_ang": 1.853, "bond_order": 0.56, "charge": -0.86, "hydrogen_bonds_accepted": 0, "angle_from_the_leaving_atom": 113}, {"atoms": "Si2–N3", "group": "NH₂", "length_ang": 1.728, "bond_order": 0.84, "charge": -1.03, "hydrogen_bonds_accepted": 0, "angle_from_the_leaving_atom": 128}, {"atoms": "Si2–O9", "group": "OH₂", "length_ang": 1.859, "bond_order": 0.43, "charge": -0.82, "hydrogen_bonds_accepted": 0, "angle_from_the_leaving_atom": 90}, {"atoms": "Si2–H12", "group": "H", "length_ang": 1.548, "bond_order": 0.72, "charge": -0.31, "angle_from_the_leaving_atom": 91}], "other_changing_bonds": [{"atoms": "N1–H21", "length_ang": 1.219, "bond_order": 0.51}, {"atoms": "F6–H19", "length_ang": 1.147, "bond_order": 0.4}, {"atoms": "O8–H21", "length_ang": 1.311, "bond_order": 0.35}, {"atoms": "O9–H19", "length_ang": 1.2, "bond_order": 0.43}]}, {"from": "the reactants' complex", "to": "an adduct", "point": "saddle 6", "what": "Between the two ends of its descents, Si2–O9 forms and H24 moves from O9 to F6.", "unstable_mode_per_cm": "99i", "that_mode_mostly_changes": ["Si2–O9"], "free_energy_at_25_C_kJ_per_mol": {"ωB97M-V": 88.0, "PBE0-D3(BJ)": 84.4, "r²SCAN-D4": 81.1, "LC-ωPBE-D3(BJ)": 90.0, "CCSD(T)": 94.2, "ωB97M-V in C-PCM": 83.2}, "energy_without_thermal_terms_by_ωB97M-V_kJ_per_mol": 11.7, "centre": "Si2", "centre's_charge": 1.48, "centre's_neighbours": [{"atoms": "Si2–N4", "group": "NH(Si), which leaves", "length_ang": 1.74, "bond_order": 0.76, "charge": -1.19, "hydrogen_bonds_accepted": 0}, {"atoms": "Si2–N1", "group": "NH₂", "length_ang": 1.753, "bond_order": 0.77, "charge": -1.0, "hydrogen_bonds_accepted": 1, "angle_from_the_leaving_atom": 119}, {"atoms": "Si2–N3", "group": "NH₂", "length_ang": 1.761, "bond_order": 0.75, "charge": -0.99, "hydrogen_bonds_accepted": 1, "angle_from_the_leaving_atom": 119}, {"atoms": "Si2–O9", "group": "OH₂", "length_ang": 2.222, "bond_order": 0.22, "charge": -0.78, "hydrogen_bonds_accepted": 0, "angle_from_the_leaving_atom": 83}, {"atoms": "Si2–H12", "group": "H", "length_ang": 1.516, "bond_order": 0.8, "charge": -0.27, "angle_from_the_leaving_atom": 97}], "other_changing_bonds": [{"atoms": "F6–H24", "length_ang": 1.363, "bond_order": 0.24}, {"atoms": "O9–H24", "length_ang": 1.058, "bond_order": 0.61}]}, {"from": "an adduct", "to": "an adduct", "point": "saddle 7", "what": "Between the two ends of its descents, H21 moves from O8 to N3 and H22 moves from F6 to O8.", "unstable_mode_per_cm": "876i", "that_mode_mostly_changes": ["N3–H21", "O8–H21", "F6–H22", "O8–H22"], "free_energy_at_25_C_kJ_per_mol": {"ωB97M-V": 91.4, "PBE0-D3(BJ)": 76.0, "r²SCAN-D4": 69.9, "LC-ωPBE-D3(BJ)": 87.8, "CCSD(T)": 97.3, "ωB97M-V in C-PCM": 84.3}, "energy_without_thermal_terms_by_ωB97M-V_kJ_per_mol": 25.6, "centre": "Si2", "centre's_charge": 1.53, "centre's_neighbours": [{"atoms": "Si2–N4", "group": "NH(Si), which leaves", "length_ang": 1.762, "bond_order": 0.73, "charge": -1.18, "hydrogen_bonds_accepted": 0}, {"atoms": "Si2–N1", "group": "NH₂", "length_ang": 1.787, "bond_order": 0.71, "charge": -0.99, "hydrogen_bonds_accepted": 1, "angle_from_the_leaving_atom": 121}, {"atoms": "Si2–N3", "group": "NH₂", "length_ang": 1.824, "bond_order": 0.61, "charge": -0.92, "hydrogen_bonds_accepted": 1, "angle_from_the_leaving_atom": 119}, {"atoms": "Si2–O9", "group": "OH", "length_ang": 1.782, "bond_order": 0.53, "charge": -0.98, "hydrogen_bonds_accepted": 0, "angle_from_the_leaving_atom": 94}, {"atoms": "Si2–H12", "group": "H", "length_ang": 1.572, "bond_order": 0.69, "charge": -0.34, "angle_from_the_leaving_atom": 89}], "other_changing_bonds": [{"atoms": "N3–H21", "length_ang": 1.384, "bond_order": 0.36}, {"atoms": "F6–H22", "length_ang": 1.193, "bond_order": 0.36}, {"atoms": "O8–H21", "length_ang": 1.149, "bond_order": 0.5}, {"atoms": "O8–H22", "length_ang": 1.16, "bond_order": 0.48}]}], "net_reaction": {"about": "That bond's reaction with the neutral reagent, between separate molecules in the continuum with no explicit water, each at 1 mol/L but for water, which is pure. Against eight measured equilibria, ωB97M-V's net reactions are 28 kJ/mol (109%) too favourable for the four in which HF replaces a borate's OH, and 6 (47%) off on average for the rest. Against the NBS tables (Wagman et al., J. Phys. Chem. Ref. Data 11, Suppl. 2, 1982), ωB97M-V in SMD hydrates a lone HF 14 kJ/mol (43%) too weakly, and a water 4 kJ/mol (16%) too strongly, which by itself makes the side with HF too high.", "smiles": "F + N[SiH](N)N[SiH3] >> N[SiH3] + N[SiH](N)F", "free_energy_at_25_C_kJ_per_mol": {"ωB97M-V": -83.6, "PBE0-D3(BJ)": -78.4, "r²SCAN-D4": -86.9, "LC-ωPBE-D3(BJ)": -79.2, "CCSD(T)": -81.4, "ωB97M-V in C-PCM": -84.4}, "energy_without_thermal_terms_by_ωB97M-V_kJ_per_mol": -76.7}, "other_saddles_or_held_points": {"about": "These are the structures' own B3LYP-D4 energies, with no thermal terms, above the reactants' complex. None is on the paths above.", "list": [{"between": ["an adduct", "an adduct"], "is_a_saddle": true, "energy_kJ_per_mol": 19.3, "changing_bonds_ang": ["O–H 1.31", "O–H 1.13"]}, {"between": ["an adduct", "an adduct"], "is_a_saddle": true, "energy_kJ_per_mol": 34.3, "changing_bonds_ang": ["N–H 1.27", "O–H 1.25"]}, {"between": ["an adduct", "an adduct"], "is_a_saddle": true, "energy_kJ_per_mol": 43.0, "changing_bonds_ang": ["N–H 1.32", "O–H 1.20"]}, {"between": ["an adduct", "an adduct"], "is_a_saddle": true, "energy_kJ_per_mol": 52.7, "changing_bonds_ang": ["Si–F 2.59", "O–H 1.52", "O–H 1.03"]}, {"between": ["an adduct", "an adduct"], "is_a_saddle": true, "energy_kJ_per_mol": 58.2, "changing_bonds_ang": ["Si–F 2.98"]}, {"between": ["the products' complex", "an adduct"], "is_a_saddle": true, "energy_kJ_per_mol": 59.0, "changing_bonds_ang": ["Si–N 2.70"]}, {"between": ["an adduct", "an adduct"], "is_a_saddle": true, "energy_kJ_per_mol": 60.8, "changing_bonds_ang": ["N–H 1.26", "O–H 1.27"]}]}, "starts_in_the_search": 9285, "series": ["Si–NHSiH₃, with NH₂ or H on the centre, in which what changes is the number of H groups on the centre", "SiH(NH₂)₂–NHSiH₃ with each etchant"], "structures_ang": {"the separate cluster": ["N -0.659 -1.493 -0.637", "Si -0.789 0.217 -0.692", "N -2.111 0.606 0.335", "N 0.803 0.772 -0.296", "Si 1.946 0.053 0.782", "H -1.496 -2.073 -0.642", "H 0.117 -1.971 -1.088", "H -1.130 0.868 -1.985", "H -2.544 1.525 0.260", "H -2.123 0.285 1.303", "H 1.072 1.676 -0.686", "H 3.010 1.050 1.065", "H 1.311 -0.352 2.064", "H 2.592 -1.163 0.217"], "the reactants' complex": ["N 0.928 1.652 -1.522", "Si 0.739 1.544 0.200", "N 2.251 0.889 0.746", "N -0.562 0.509 0.614", "Si -1.993 0.819 1.522", "F -0.323 -2.186 -0.442", "O 0.344 -0.939 -2.680", "O -2.763 -2.662 0.279", "O 2.183 -1.984 0.389", "H 0.201 2.169 -2.019", "H 1.837 1.963 -1.870", "H 0.411 2.851 0.828", "H 3.098 1.247 0.302", "H 2.395 0.885 1.757", "H -0.482 -0.455 0.247", "H -1.949 2.219 2.010", "H -3.227 0.643 0.709", "H -2.117 -0.089 2.694", "H 0.585 -0.054 -2.316", "H 0.072 -1.450 -1.877", "H -1.828 -2.472 -0.014", "H -3.299 -1.973 -0.139", "H 1.248 -2.120 0.093", "H 2.253 -1.005 0.488"], "saddle 1": ["N -0.998 0.477 -2.384", "Si -0.344 -0.476 -1.099", "N 1.371 -0.835 -1.188", "N -0.936 -0.269 0.518", "Si -1.816 -1.426 1.434", "F 0.621 1.657 -0.568", "O 2.268 -1.483 1.344", "O -1.302 3.301 -0.043", "O 2.065 1.363 1.605", "H -1.899 0.186 -2.759", "H -0.944 1.490 -2.320", "H -0.930 -1.824 -1.415", "H 1.961 -0.022 -1.365", "H 1.601 -1.559 -1.870", "H -0.638 0.572 1.008", "H -1.060 -2.684 1.691", "H -3.078 -1.835 0.757", "H -2.161 -0.823 2.748", "H 1.952 -1.323 0.402", "H 3.186 -1.780 1.253", "H -2.081 2.741 0.082", "H -0.563 2.659 -0.247", "H 2.200 0.393 1.631", "H 1.524 1.500 0.782"], "intermediate 1": ["N 0.182 1.450 0.360", "Si -0.443 -0.213 0.460", "N 0.237 -1.442 -0.625", "N -1.804 -0.588 1.508", "Si -1.640 -1.116 3.131", "F -1.598 0.206 -0.862", "O 1.907 -0.331 -2.567", "O 2.507 1.914 -1.042", "O -0.571 0.828 -3.308", "H 0.507 1.808 1.258", "H -0.451 2.140 -0.048", "H 0.574 -0.562 1.582", "H 0.741 -2.190 -0.151", "H -0.411 -1.857 -1.295", "H -2.748 -0.487 1.140", "H -3.003 -1.325 3.695", "H -0.898 -2.401 3.272", "H -0.940 -0.139 4.012", "H 2.268 0.465 -2.115", "H 1.363 -0.764 -1.845", "H 1.664 1.720 -0.519", "H 3.228 1.790 -0.407", "H -1.001 0.638 -2.446", "H 0.331 0.457 -3.187"], "saddle 2": ["N -1.869 1.176 0.775", "Si -0.824 0.080 1.669", "N 0.849 0.398 2.004", "N -0.284 -0.800 -0.005", "Si 0.689 -2.255 0.126", "F -1.282 0.861 3.176", "O 0.984 0.760 -1.537", "O -0.116 3.028 -0.509", "O 0.518 -0.689 -3.729", "H -2.604 1.634 1.312", "H -2.246 0.876 -0.123", "H -1.413 -1.200 2.164", "H 1.098 0.993 2.790", "H 1.549 0.450 1.270", "H 0.354 0.001 -0.754", "H 0.465 -3.114 -1.066", "H 2.121 -1.877 0.173", "H 0.364 -3.046 1.340", "H -1.136 -1.019 -0.533", "H 1.917 0.691 -1.286", "H -0.769 2.517 0.033", "H 0.373 2.287 -0.953", "H 0.722 -0.146 -2.911", "H 0.541 -1.608 -3.424"], "intermediate 2": ["N 2.169 -1.177 -1.172", "Si 0.857 -1.262 -0.045", "N -0.648 -2.098 -0.351", "N 0.051 0.422 -0.910", "Si 1.129 1.835 -1.036", "F 1.534 -2.621 0.774", "O -2.583 -1.161 1.575", "O -1.992 1.270 0.751", "O -0.205 2.044 2.465", "H 2.082 -0.757 -2.093", "H 2.847 -1.935 -1.185", "H 0.930 -0.438 1.188", "H -0.331 0.192 -1.835", "H -1.218 -1.823 -1.149", "H -0.605 -3.115 -0.301", "H 2.025 1.864 0.137", "H 1.906 1.723 -2.289", "H 0.313 3.072 -1.071", "H -2.469 -0.200 1.300", "H -1.926 -1.607 0.988", "H -0.787 0.707 -0.318", "H -2.614 1.931 0.415", "H 0.466 1.352 2.368", "H -0.929 1.780 1.796"], "saddle 3": ["N -1.588 1.063 1.412", "Si -0.327 0.348 2.349", "N 1.249 0.719 1.849", "N 0.002 -1.352 -0.026", "Si -1.353 -1.801 -0.990", "F -0.380 1.076 3.830", "O 1.856 0.671 -1.113", "O -0.353 2.125 -1.017", "O 1.287 -0.518 -3.348", "H -1.942 1.961 1.745", "H -2.380 0.469 1.164", "H -0.638 -1.053 2.675", "H 1.885 1.221 2.463", "H 1.541 0.721 0.864", "H 0.444 -2.087 0.526", "H -2.358 -2.446 -0.105", "H -1.938 -0.581 -1.595", "H -1.072 -2.759 -2.100", "H 0.727 -0.759 -0.449", "H 2.695 1.145 -1.197", "H -0.799 1.746 -0.226", "H 0.515 1.615 -1.070", "H 1.540 -0.058 -2.470", "H 1.386 -1.464 -3.171"], "the products' complex": ["N 2.333 0.473 1.584", "Si 1.668 0.784 -0.458", "N 1.519 -0.957 -0.524", "N -1.353 -1.702 0.332", "Si -2.552 -1.493 -0.896", "F 1.337 0.929 -2.153", "O -1.345 2.766 -1.367", "O -1.115 0.691 1.944", "O 0.480 1.709 0.114", "H 3.203 -0.059 1.681", "H 2.495 1.390 2.006", "H 3.021 1.396 -0.612", "H 1.989 -1.550 0.155", "H -1.387 -2.568 0.872", "H -0.377 -1.507 0.049", "H -2.398 -0.129 -1.459", "H -2.478 -2.456 -2.033", "H -3.896 -1.633 -0.282", "H -1.913 2.034 -1.645", "H 1.624 0.009 2.159", "H -0.485 1.112 1.277", "H -1.318 -0.172 1.516", "H 1.552 -1.389 -1.445", "H -0.605 2.322 -0.814"], "saddle 4": ["N 1.303 -0.252 -1.112", "Si -0.310 0.463 -1.119", "N -1.435 0.065 -2.369", "N -0.930 0.928 0.439", "Si -0.822 2.516 1.087", "F 0.615 -3.121 -1.686", "O 0.103 -1.903 2.237", "O 2.220 -0.348 1.469", "O -0.893 -1.649 -0.395", "H 1.962 0.259 -1.701", "H -0.447 -1.411 2.864", "H 0.066 1.855 -1.581", "H -1.758 -0.886 -2.518", "H -1.363 0.573 -3.248", "H 0.877 -1.311 2.055", "H -1.420 2.503 2.448", "H 0.580 3.009 1.208", "H -1.546 3.529 0.270", "H -0.311 -2.309 -0.931", "H 1.343 -1.246 -1.365", "H 1.908 -0.256 0.511", "H 2.172 0.548 1.835", "H -1.306 0.219 1.064", "H -0.609 -1.775 0.537"], "saddle 5": ["N 1.442 -0.190 -0.854", "Si -0.350 0.267 -0.966", "N -1.186 -0.062 -2.441", "N -0.998 0.900 0.534", "Si -0.882 2.554 0.984", "F -0.289 -3.334 -1.747", "O 0.325 -1.992 2.056", "O 2.233 -0.294 1.545", "O -0.754 -1.461 -0.412", "H 2.037 0.457 -1.376", "H -0.225 -1.658 2.780", "H 0.029 1.696 -1.426", "H -1.739 -0.895 -2.625", "H -1.328 0.665 -3.134", "H 1.073 -1.310 1.947", "H -1.481 2.702 2.340", "H 0.518 3.059 1.058", "H -1.610 3.476 0.069", "H -0.509 -2.410 -1.104", "H 1.641 -1.129 -1.210", "H 1.830 -0.196 0.302", "H 2.055 0.564 1.958", "H -1.401 0.267 1.223", "H -0.430 -1.675 0.499"], "saddle 6": ["N 1.408 -0.457 -0.455", "Si -0.283 -0.450 0.005", "N -0.793 0.665 1.269", "N -1.466 -0.995 -1.148", "Si -2.198 -2.551 -1.138", "F 1.143 1.054 -3.104", "O 3.102 1.257 1.010", "O 1.066 2.109 2.747", "O -0.323 1.408 -1.214", "H 1.621 -0.088 -1.386", "H 2.509 0.640 0.500", "H -0.256 -1.698 0.865", "H -1.290 0.186 2.023", "H -1.369 1.452 0.969", "H 2.496 1.625 1.689", "H -1.207 -3.656 -1.261", "H -2.972 -2.826 0.104", "H -3.132 -2.636 -2.292", "H 0.054 2.155 -0.727", "H 1.841 -1.376 -0.358", "H 0.413 1.555 2.223", "H 1.109 1.688 3.618", "H -1.770 -0.351 -1.876", "H 0.298 1.290 -2.062"], "saddle 7": ["N 1.380 0.295 -0.844", "Si -0.069 -0.613 -0.327", "N -1.213 0.134 0.881", "N -0.366 -2.262 -0.874", "Si 0.285 -3.644 -0.093", "F -2.237 3.946 0.614", "O 1.786 2.694 0.427", "O -0.660 2.500 1.595", "O -1.070 0.136 -1.595", "H 1.418 0.594 -1.820", "H 1.635 1.818 -0.058", "H 0.767 -1.180 0.878", "H -1.256 -0.405 1.747", "H -2.169 0.221 0.527", "H 1.842 3.363 -0.271", "H 1.774 -3.666 -0.053", "H -0.153 -4.852 -0.848", "H -0.170 -3.820 1.315", "H 0.232 2.691 1.207", "H 2.262 -0.163 -0.612", "H -0.892 1.424 1.267", "H -1.430 3.216 1.103", "H -0.971 -2.419 -1.678", "H -0.724 -0.008 -2.486"]}, "run_times": ["search by a learned potential (OrbMol-v2) plus a model of solvation (24 atoms): 709 s on 32 vCPUs (AMD EPYC).", "convergence of saddles, with the descents to their ends, by B3LYP-D4 in C-PCM water, in PySCF, 14 runs (24 atoms): 248 to 658 s each on 8 vCPUs (AMD EPYC, Intel Xeon).", "relaxation of the lowest candidates by B3LYP-D4 in C-PCM water, in PySCF, 4 runs (24 atoms): 275 to 500 s each on 8 vCPUs (AMD EPYC, Intel Xeon).", "vibrations by B3LYP-D4 in C-PCM water, in PySCF, 11 runs (24 atoms): 466 to 612 s each on 16 vCPUs (AMD EPYC, Intel Xeon).", "def2-TZVPD single points in PySCF, in four functionals in SMD water, and in ωB97M-V also in C-PCM and a vacuum, 20 runs (2 to 24 atoms): 11 to 654 s each on 4 vCPUs (AMD EPYC, Intel Xeon).", "search by a learned potential (OrbMol-v2) plus a model of solvation, 3 runs (10 to 14 atoms): 97 to 170 s each on 16 vCPUs (AMD EPYC, Intel Xeon).", "relaxation of the lowest candidates by B3LYP-D4 in C-PCM water, in PySCF, 5 runs (2 to 14 atoms): 12 to 149 s each on 4 vCPUs (AMD EPYC, Intel Xeon).", "vibrations by B3LYP-D4 in C-PCM water, in PySCF, 5 runs (2 to 14 atoms): 7 to 225 s each on 4 vCPUs (AMD EPYC, Intel Xeon).", "search by a learned potential (OrbMol-v2) plus a model of solvation, 3 runs (2 to 9 atoms): 11 to 38 s each on 4 vCPUs (AMD EPYC)."]}